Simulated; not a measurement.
{"material": "amorphous SiO₂/largely crystalline HfO₂ with an oxide layer of 75% Ba and 25% Ti", "family": "dipole layers between amorphous silica and largely crystalline hafnia", "design": {"dopant": "Ba", "codopant": "Ti", "share": 25}, "added_cations_1e14_per_cm2": {"Ba": 5.44, "Ti": 1.81}, "method": "Learned potentials made this structure. NEP89 quenched the two films, and PET-MAD relaxed them, and then, with every mass set to 25 u, melted the middle of the stack at 5000 K, held it at 3200 K for 4.5 ps, cooled it to 1400 K in 9 ps and then to 100 K, and relaxed it. r²SCAN at 500 eV (PAW, Γ point, dipole correction) then relaxed it for up to 12 steps, towards 0.12 eV/Å. Atoms tagged 0 stayed where the potentials put them, and those tagged 2 moved as one body. The undoped stacks' and crystalline oxides' values were calculated beforehand in the DFT code, with the same PAW files. A threshold shift is the vacuum step of a blank, which is the same stack with a layer of HfO₂, less this stack's.", "check_against_measurements": "This method missed its check: for six elements, differences between mean shifts were 0.32 V off, where 0.25 was allowed and predicting no change gives 0.44. That supports a large change's direction, and not its size. The other quantities are unchecked. No measured shift was compared for Ba. Measured with Ti alone, in other stacks: about +0.25 V for 1 nm of its oxide (Maeng et al., Applied Physics Letters 96, 082905, 2010).", "limits": "There is no silicon channel, gate metal or fixed charge, and the layer was put at the interface by hand. The potentials have no explicit long-range electrostatics. PET-MAD's energies favour large dipoles more than r²SCAN's do, so it probably exaggerates differences between layers. The slab's free faces can set its gap. The melt's height is fixed by an assumed volume for each oxide, which the added thickness mostly repeats.", "note": "This is one small glass. Its step scatters from glass to glass by 0.6 to 1.2 V, depending on the layer, so only the mean of many is a prediction. A state's shares are as the DFT code divides it among the atoms, and another division would give other shares.", "zero_of_the_shifts": "The blank only adds HfO₂ to HfO₂, which should shift nothing, yet its vacuum step lies 0.26 ± 0.05 V from that of the stack with no layer, for an unknown cause. So the zero of these shifts is unsure by about that much, and those from the blank were mostly more negative than the measured ones.", "threshold_shift_of_all_cells_V": {"mean": -1.033, "standard_error": 0.081, "cells": 127, "mean_from_the_stack_with_no_layer": -0.768}, "r2SCAN": {"vacuum_step_hafnia_less_silica_eV": -1.174, "slab_gap_eV": 4.0, "highest_filled_state_shares": {"O": 0.93, "Si": 0.0, "Hf": 0.05, "Ba": 0.01, "Ti": 0.0}, "lowest_empty_state_shares": {"O": 0.52, "Si": 0.01, "Hf": 0.39, "Ba": 0.07, "Ti": 0.01}, "threshold_shift_V": 0.084, "largest_force_left_eV_per_angstrom": 0.114, "dopants": {"Ba": {"effective_coordination_number": 5.75, "oxygen_bond_angstrom": 2.738, "share_of_its_oxygens_on_Si": 0.37, "share_of_its_oxygens_on_Hf": 0.67}, "Ti": {"effective_coordination_number": 3.84, "oxygen_bond_angstrom": 1.804, "share_of_its_oxygens_on_Si": 0.38, "share_of_its_oxygens_on_Hf": 0.25}}, "Si_O_Si_bridges": 43, "oxygens_on_one_Si": 10, "O_O_bonds": 0}, "structure_from_the_learned_potentials": {"cell_angstrom": [10.5, 10.5, 30.0], "elements": "O O O Si O O Si Si O O O O O O Si O O Si Si O O O Si O O Si Si Si Si O O O Si Si O O O O O O O O O Si O Si O O O O O O Si Si Si O Si O Si O Si O O Si O Si Si O O O O O O O Hf Hf O O O Hf O O O Hf O Hf Hf O O O O Hf O Hf O O Hf O Hf O Hf O O Hf O Hf O O O O O O Hf O O O O Hf Hf Hf O O O O O Hf O Hf O O O Hf Hf Hf O O Hf O Hf O O O O O O O O Ba Ba O Ba O O O O Ti O Ti Ba Ba Ba O", "tags": "010101000100110001111001111100000010100001110011001100111000000011110011212111122111122221111111211112222122122221112211222111121211211221221121111111111111111111", "positions_angstrom": [[1.491, 1.993, 8.985], [1.936, 4.359, 10.284], [9.067, 2.102, 5.48], [4.625, 9.268, 12.012], [9.126, 8.83, 7.637], [6.157, 8.221, 17.598], [10.117, 4.784, 8.361], [3.852, 3.66, 6.649], [1.049, 8.034, 7.704], [4.482, 8.687, 10.514], [8.272, 7.332, 5.637], [5.706, 0.946, 8.207], [7.459, 2.131, 9.927], [0.308, 10.163, 9.03], [5.2, 6.271, 7.263], [8.322, 10.027, 5.442], [3.523, 3.583, 8.209], [0.708, 0.921, 9.901], [5.228, 8.773, 16.294], [8.729, 3.493, 11.895], [8.581, 8.743, 11.825], [2.605, 4.09, 5.736], [10.39, 8.672, 8.64], [2.182, 1.931, 13.099], [9.282, 6.153, 11.953], [8.508, 2.047, 11.17], [7.522, 9.901, 11.567], [8.738, 4.918, 11.043], [1.323, 4.971, 6.111], [8.034, 4.657, 5.833], [4.728, 7.453, 6.257], [4.507, 6.543, 8.711], [7.152, 0.854, 8.958], [3.943, 8.838, 6.553], [2.551, 7.008, 10.194], [4.949, 4.838, 6.559], [9.867, 4.709, 9.918], [9.481, 3.463, 7.657], [6.614, 1.457, 5.761], [8.233, 0.871, 7.739], [0.058, 4.29, 5.371], [7.279, 10.078, 9.956], [3.462, 2.289, 10.627], [3.729, 7.803, 9.371], [1.112, 4.947, 7.739], [1.286, 8.006, 6.091], [9.937, 1.61, 10.581], [1.688, 0.398, 11.094], [4.82, 10.1, 6.126], [6.773, 6.34, 7.524], [7.24, 5.189, 10.597], [10.132, 7.794, 9.975], [9.26, 3.594, 6.04], [5.319, 1.043, 6.616], [2.622, 3.111, 9.474], [5.624, 5.614, 13.196], [2.867, 1.325, 11.776], [9.29, 6.03, 7.722], [9.034, 8.709, 6.013], [0.013, 8.662, 5.363], [8.076, 6.075, 6.64], [2.578, 8.879, 5.703], [1.52, 6.485, 5.614], [8.101, 0.973, 6.116], [6.186, 9.459, 12.331], [2.789, 5.572, 10.998], [9.794, 7.695, 11.573], [2.612, 5.786, 12.605], [3.565, 8.89, 8.132], [4.25, 2.17, 6.22], [3.95, 0.227, 12.27], [8.057, 0.838, 12.185], [6.887, 5.373, 23.93], [0.295, 1.892, 21.951], [4.175, 5.61, 24.03], [6.245, 8.637, 19.654], [2.769, 1.065, 20.791], [0.691, 10.115, 20.595], [8.507, 1.324, 18.414], [4.292, 1.707, 24.07], [8.199, 0.258, 24.072], [7.41, 5.586, 18.321], [7.328, 3.775, 20.72], [8.267, 5.482, 20.033], [3.91, 8.32, 13.109], [6.957, 7.3, 23.244], [1.393, 3.566, 22.461], [5.254, 7.323, 24.463], [10.473, 3.49, 24.049], [6.386, 0.005, 20.449], [10.061, 3.379, 14.42], [0.958, 5.432, 19.708], [1.004, 1.102, 15.604], [2.773, 9.672, 19.843], [2.887, 3.158, 17.967], [6.362, 6.796, 20.405], [9.55, 9.081, 23.865], [1.586, 5.834, 17.835], [3.747, 2.388, 19.58], [0.507, 8.28, 15.946], [1.993, 7.772, 17.036], [8.016, 8.058, 24.637], [8.302, 6.183, 22.099], [9.165, 5.11, 23.624], [5.682, 1.957, 22.637], [9.732, 8.8, 20.494], [2.706, 2.117, 22.988], [4.885, 5.397, 22.215], [5.398, 7.423, 15.375], [2.321, 5.023, 23.467], [2.97, 10.499, 24.229], [8.474, 9.014, 22.155], [6.377, 3.879, 22.482], [4.33, 5.979, 18.165], [3.161, 9.323, 21.93], [1.814, 3.749, 20.447], [10.248, 6.77, 24.11], [4.165, 8.937, 23.699], [3.244, 4.782, 16.841], [6.358, 6.021, 16.709], [4.622, 3.658, 24.544], [5.483, 0.018, 24.19], [8.01, 3.297, 23.528], [7.847, 5.712, 15.537], [2.388, 6.463, 20.886], [7.252, 1.774, 19.785], [2.265, 3.722, 15.396], [9.376, 1.802, 23.407], [9.797, 4.369, 19.375], [0.197, 0.352, 24.017], [10.027, 6.892, 20.162], [4.041, 6.507, 13.915], [6.819, 0.117, 22.564], [4.379, 6.061, 20.176], [1.455, 8.575, 18.748], [2.868, 7.35, 23.925], [1.679, 0.221, 22.496], [5.117, 4.546, 16.036], [1.285, 6.828, 22.718], [5.79, 8.771, 22.297], [8.208, 1.349, 21.661], [0.12, 5.173, 22.041], [0.827, 8.797, 22.833], [3.6, 8.969, 16.474], [8.322, 8.953, 19.186], [4.533, 4.093, 20.242], [2.785, 6.409, 15.526], [8.556, 9.838, 16.728], [1.583, 9.655, 13.895], [0.406, 7.953, 12.657], [0.435, 1.909, 19.045], [3.237, 0.499, 18.463], [4.286, 5.027, 10.771], [4.287, 8.314, 19.667], [5.942, 10.139, 15.869], [1.117, 2.572, 14.596], [6.001, 3.06, 12.352], [5.792, 4.607, 11.654], [7.365, 3.469, 14.444], [3.889, 1.289, 16.246], [10.442, 5.967, 14.537], [5.558, 2.011, 18.834]]}, "structure_after_r2SCAN": {"cell_angstrom": [10.5, 10.5, 30.0], "elements": "O O O Si O O Si Si O O O O O O Si O O Si Si O O O Si O O Si Si Si Si O O O Si Si O O O O O O O O O Si O Si O O O O O O Si Si Si O Si O Si O Si O O Si O Si Si O O O O O O O Hf Hf O O O Hf O O O Hf O Hf Hf O O O O Hf O Hf O O Hf O Hf O Hf O O Hf O Hf O O O O O O Hf O O O O Hf Hf Hf O O O O O Hf O Hf O O O Hf Hf Hf O O Hf O Hf O O O O O O O O Ba Ba O Ba O O O O Ti O Ti Ba Ba Ba O", "tags": "010101000100110001111001111100000010100001110011001100111000000011110011212111122111122221111111211112222122122221112211222111121211211221221121111111111111111111", "positions_angstrom": [[1.491, 1.993, 8.985], [1.985, 4.365, 10.307], [9.067, 2.102, 5.48], [4.718, 9.265, 11.96], [9.126, 8.83, 7.637], [6.478, 8.307, 17.464], [10.117, 4.784, 8.361], [3.852, 3.66, 6.649], [1.049, 8.034, 7.704], [4.578, 8.679, 10.468], [8.272, 7.332, 5.637], [5.706, 0.946, 8.207], [7.466, 2.148, 9.905], [0.304, 10.161, 9.047], [5.2, 6.271, 7.263], [8.322, 10.027, 5.442], [3.523, 3.583, 8.209], [0.713, 0.925, 9.904], [5.523, 8.818, 16.164], [8.774, 3.516, 11.886], [8.688, 8.807, 11.857], [2.605, 4.09, 5.736], [10.39, 8.672, 8.64], [2.325, 1.942, 13.076], [9.315, 6.181, 11.956], [8.519, 2.082, 11.145], [7.596, 9.922, 11.558], [8.794, 4.945, 11.041], [1.323, 4.971, 6.111], [8.034, 4.657, 5.833], [4.728, 7.453, 6.257], [4.507, 6.543, 8.711], [7.152, 0.854, 8.958], [3.943, 8.838, 6.553], [2.598, 7.019, 10.224], [4.949, 4.838, 6.559], [9.926, 4.719, 9.924], [9.481, 3.463, 7.657], [6.614, 1.457, 5.761], [8.233, 0.871, 7.739], [0.058, 4.29, 5.371], [7.325, 10.084, 9.952], [3.511, 2.28, 10.575], [3.754, 7.81, 9.369], [1.112, 4.947, 7.739], [1.286, 8.006, 6.091], [9.948, 1.633, 10.568], [1.71, 0.424, 11.093], [4.82, 10.1, 6.126], [6.773, 6.34, 7.524], [7.308, 5.182, 10.549], [10.14, 7.788, 9.97], [9.26, 3.594, 6.04], [5.319, 1.043, 6.616], [2.628, 3.111, 9.469], [5.792, 5.568, 13.127], [2.936, 1.323, 11.731], [9.29, 6.03, 7.722], [9.034, 8.709, 6.013], [0.013, 8.662, 5.363], [8.076, 6.075, 6.64], [2.578, 8.879, 5.703], [1.52, 6.485, 5.614], [8.101, 0.973, 6.116], [6.267, 9.459, 12.314], [2.868, 5.572, 11.006], [9.856, 7.712, 11.579], [2.74, 5.782, 12.616], [3.565, 8.89, 8.132], [4.25, 2.17, 6.22], [4.019, 0.21, 12.183], [8.087, 0.873, 12.162], [7.291, 5.46, 23.809], [0.693, 1.98, 21.83], [4.579, 5.697, 23.909], [6.611, 8.713, 19.548], [3.197, 1.128, 20.691], [1.08, 10.213, 20.469], [8.852, 1.372, 18.306], [4.695, 1.794, 23.948], [8.603, 0.345, 23.951], [7.798, 5.774, 18.185], [7.684, 3.878, 20.574], [8.627, 5.593, 19.906], [4.017, 8.314, 13.057], [7.36, 7.387, 23.122], [1.797, 3.653, 22.34], [5.657, 7.41, 24.342], [10.876, 3.577, 23.928], [6.769, 0.089, 20.322], [10.233, 3.356, 14.445], [1.302, 5.489, 19.646], [1.256, 1.112, 15.602], [3.152, 9.736, 19.729], [3.211, 3.183, 17.864], [6.735, 6.874, 20.307], [9.953, 9.167, 23.744], [1.934, 5.888, 17.774], [4.119, 2.457, 19.471], [0.768, 8.29, 15.902], [2.292, 7.809, 16.959], [8.419, 8.145, 24.515], [8.706, 6.27, 21.978], [9.569, 5.197, 23.503], [6.086, 2.043, 22.515], [10.127, 8.888, 20.361], [3.109, 2.203, 22.867], [5.289, 5.484, 22.094], [5.662, 7.448, 15.257], [2.725, 5.109, 23.346], [3.374, 10.586, 24.108], [8.878, 9.1, 22.034], [6.781, 3.965, 22.361], [4.686, 6.027, 18.052], [3.551, 9.392, 21.811], [2.194, 3.806, 20.32], [10.652, 6.857, 23.988], [4.568, 9.024, 23.578], [3.54, 4.81, 16.774], [6.627, 6.072, 16.623], [5.026, 3.744, 24.423], [5.887, 0.104, 24.069], [8.414, 3.384, 23.407], [8.065, 5.701, 15.411], [2.77, 6.54, 20.766], [7.612, 1.86, 19.666], [2.47, 3.764, 15.35], [9.78, 1.889, 23.285], [10.143, 4.451, 19.265], [0.601, 0.439, 23.896], [10.394, 6.979, 20.057], [4.248, 6.512, 13.854], [7.223, 0.204, 22.443], [4.757, 6.132, 20.075], [1.807, 8.622, 18.671], [3.272, 7.437, 23.804], [2.082, 0.307, 22.375], [5.394, 4.554, 15.954], [1.688, 6.914, 22.597], [6.193, 8.858, 22.175], [8.598, 1.447, 21.534], [0.525, 5.256, 21.904], [1.23, 8.883, 22.711], [3.897, 9.0, 16.374], [8.688, 8.998, 19.077], [4.896, 4.161, 20.13], [3.048, 6.432, 15.469], [8.847, 9.86, 16.636], [1.738, 9.65, 13.848], [0.507, 7.941, 12.63], [0.789, 1.982, 18.922], [3.608, 0.553, 18.351], [4.356, 5.024, 10.744], [4.665, 8.381, 19.553], [6.226, 10.174, 15.693], [1.316, 2.586, 14.599], [6.064, 2.998, 12.314], [5.875, 4.55, 11.605], [7.516, 3.436, 14.43], [4.188, 1.333, 16.12], [10.648, 5.95, 14.536], [5.929, 2.107, 18.692]]}, "run_times": ["melt and quench of 2 cells with the learned potential PET-MAD, 64 runs (162 atoms): 2,388 to 5,431 s each on 4 vCPUs (AMD EPYC, Intel Xeon).", "r²SCAN relaxation, 127 runs (162 atoms): 102 to 823 s each on 16 vCPUs (AMD EPYC, Intel Xeon).", "HSE06 single point, 4 runs (162 atoms): 502 to 1,070 s each on 16 vCPUs (AMD EPYC, Intel Xeon)."]}